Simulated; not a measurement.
{"formula": "InAl3P4", "space_group": "P-43m", "property": "point defect", "of": {"defect": "Ce on In's site"}, "method": {"name": "HSE06 supercell at one k-point, with the atoms relaxed from where r²SCAN left them after a search in PBEsol, and corrected for its size", "program": "VASP 6.6.1, with our DFT code for the band gap and the permittivities, and pydefect 0.10.1 for the correction", "known_error": "Levels of a 4f shell weren't checked against measurement, but in r²SCAN Eu's lay 1.1 and 2.9 eV nearer the valence band, in two crystals, than an empirical model of spectra puts them; those tests had no relaxation in the hybrid."}, "notes": ["Only the nearest neighbours are listed, so longer bonds may be left out.", "The remaining notes are on the crystal's structure and ground state.", "The gap in r²SCAN is typically 20 to 30% too narrow, by our tests."], "caution": "Some of these results are doubtful; see the notes after them.", "values": {"host_band_gap_eV": 2.41, "stable_charges": [0], "further_charges_may_be_stable": true, "transition_levels": []}, "structure": {"cell": {"a": 5.58}, "sites": [["In", "1a", 0, 0, 0], ["Al", "3c", 0, 0.5, 0.5], ["P", "4e", 0.261, 0.261, 0.261]], "relaxed_in": "r²SCAN", "starting_structure": "an ordered model of a disordered alloy, made by putting other elements into a structure from the Materials Project or the Crystallography Open Database and relaxing it with the learned potential PET-OMat"}, "ground_state": {"method": "r²SCAN", "program": "our DFT code", "energy_above_hull_meV_per_atom": 12, "magnetic_order": "none"}, "notes_on_the_results": {"notes": ["Charges from +2 to −3 were calculated, in a supercell of 48 atoms whose images lie 9.7 Å apart. There, at one mean-value k-point, away from Γ, VASP relaxed 19 defect structures with PBEsol, and then, with r²SCAN, the best at each charge that the defect held. A relaxation stops, often at its first step in the second functional, once it is predicted to gain under 4 meV more in the first or 8 meV in the second, and that gain is counted. One that runs out of steps may have up to 50 meV left. The size correction (after Kumagai and Oba) uses a static permittivity of 10.2.", "VASP then relaxed the perfect cell and six of the defect's structures in HSE06, on the same lattice. The perfect cell's atoms moved by up to 0.01 Å, which gained 0.00 eV, and the defect's structures were given the same moves beforehand. The valence-band top is the perfect cell's highest level, moved by r²SCAN's step from its k-point to the true top, and the gap of 2.4 eV is HSE06's by our DFT code.", "With r²SCAN, VASP also ran the states that are stable or nearly so in a larger supercell, of 96 atoms whose images lie 13.7 Å apart, but at a charge of +2, a carrier that was held in the first cell didn't stay localised there. So they all keep the first cell's energies, of which that state's is less sure than usual.", "The defect is neutral at every Fermi level, with no level found in the gap. No positive state was found to be stable in the gap (though the crossing (+1/0) lies only 0.01 eV inside the valence band). No negative state was found to be stable in the gap.", "Counting from the valence-band top, the study from r²SCAN's energies, in the same gap, has (+1/0) at 0.58 eV.", "At a charge of 0, with one unpaired electron and 97% of the atoms' spin on one Ce, it has 4 P at 2.74 Å, where In had 4 P at 2.52 Å.", "In HSE06 some of the charge is in a band at a charge of −1 and −2, so those are left out.", "At a charge of −3 the run of a structure that isn't among the stable ones in r²SCAN didn't finish soundly, and is left out.", "The defect's own relaxation in HSE06 gained 0.12 eV at +2, 0.04 eV at +1 and 0.00 eV at 0.", "Where Ce has a partly filled d or f shell, its levels are less sure, since its starting structures and spins are r²SCAN's, and a hybrid too can misplace such a shell. Spin–orbit coupling is left out, though it is strong in the f shell of Ce.", "HSE06 often makes so wide a gap too narrow, by a few tenths of an eV or, in the widest, by over 2 eV, so levels may lie further from one edge or both than is given, and one just inside the true gap may be missed."]}, "run_times": {"this_property": ["Our DFT code, r²SCAN single point (8 atoms, 54 k-points): 6 s on 4 vCPUs (AMD EPYC).", "Our DFT code, HSE06 single point (8 atoms, 54 k-points): 10 s on 16 vCPUs (AMD EPYC).", "Our DFT code, r²SCAN single point with band energies (8 atoms, 108 k-points, bands at 4 k-points): 5 s on 4 vCPUs (AMD EPYC).", "Our DFT code, r²SCAN DFPT Γ-point phonons, permittivity and Born charges with their ground state (8 atoms, 5×5×5 k-mesh, 5×5×5 k-mesh for the density and further k-points of its own for the field's response): 13 s on 16 vCPUs (AMD EPYC).", "pydefect, finite-size charge corrections, 28 runs: 1 to 4 s each on 4 vCPUs, summing to 61 s.", "Its runs, timed or not, include those on the perfect crystal, and the semilocal search for the defect's structures."]}}